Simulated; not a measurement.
{"formula": "ZnMn5S8", "space_group": "F-43m", "property": "relaxed structure and formation energy", "method": {"name": "r²SCAN", "program": "dft", "known_error": "On magnetic metals in our tests, it missed measured formation enthalpies by 0.08 eV per atom and volumes by 2% on average. Its competing phases and elements may have used any of our builds. Put on one zero, their energies agreed within 0.13 meV per atom in nine of ten, but about one magnetic run in fifty ended in another state."}, "notes": ["A learned potential took the relaxation's first steps, and DFT finished it. No distortion of lower symmetry was looked for, except any that an order of spins or orbitals brings, so the crystal may be unstable against one.", "The hull is built from a list of measured and predicted phases of these elements, in the same method. Most of those were relaxed by a learned potential and then loosely by DFT, which in a few left the potential's cell as it was.", "In our tests the cohesive energies of 22 transition metals missed by 0.4 eV per atom on average, and a compound carries its elements' errors in proportion.", "The states at the Fermi level are averaged over about 0.1 eV.", "A label such as Mn1 counts that element's sites, in the structure's order.", "The formation energy is relative to hcp Zn, antiferromagnetic δ-Mn (lower in r²SCAN than its usual form) and orthorhombic S₈.", "Our list of phases has no other structure of this formula, so none was compared.", "Without a U, r²SCAN can turn an insulating sulfide or selenide with moments into a metal, as r²SCAN did GaV₄S₈ in our tests, though most such metals had no gap in HSE06 either.", "r²SCAN can give a metal moments that are too large, or that the real one lacks, and can choose the wrong order.", "r²SCAN's large moments on Mn made several metals' volumes over 5% too large in our tests."], "caution": "Some of these results are doubtful; see the notes after them.", "values": {"formation_energy_eV_per_atom": -0.921, "energy_above_hull_meV_per_atom": 34, "cohesive_energy_eV_per_atom": 3.87, "band_gap_eV": 0.0, "states_at_fermi_level_per_eV_per_atom": 0.46, "unenhanced_sommerfeld_coefficient_mJ_per_K2_per_mol_of_atoms": 1.08, "density_g_per_cm3": 3.81, "volume_Å3_per_atom": 18.57, "magnetic_order": "ferrimagnetic", "kind_of_order_is_decided_in_this_method": true, "net_moment_μB_per_formula_unit": 11.0, "dimensions_of_bonding": 3, "is_polar": false, "nearest_neighbours_Å": {"Zn–S": 2.34, "Mn–S": 2.35}, "neighbours": {"Zn": "4 S at 2.34 Å [ZnS₄ tetrahedron]", "Mn1": "4 S at 2.35 Å [MnS₄ tetrahedron]", "Mn2": "6 S (3 at 2.43 and 3 at 2.46 Å) [MnS₆ octahedron, angles 85 to 94°]", "S1": "4 Mn (1 at 2.35 and 3 at 2.43 Å)", "S2": "1 Zn at 2.34 Å and 3 Mn at 2.46 Å"}, "shortest_distances_of_other_pairs_Å": {"Mn–Mn": 3.55}, "lowest_mixture_of_other_formulas": [{"formula": "MnS", "space_group": "F-43m", "share_of_atoms": 0.429, "formation_energy_eV_per_atom": -1.12, "structure_is_from": "the Materials Project"}, {"formula": "MnS2", "space_group": "P-3m1", "share_of_atoms": 0.429, "formation_energy_eV_per_atom": -0.782, "structure_is_by_analogy": true}, {"formula": "ZnS", "space_group": "F-43m", "share_of_atoms": 0.143, "formation_energy_eV_per_atom": -0.982, "structure_is_from": "the Materials Project"}], "energy_above_that_mixture_meV_per_atom": 34}, "structure": {"cell": {"a": 10.131}, "sites": [["Zn", "4a", 0, 0, 0], ["Mn", "4c", 0.25, 0.25, 0.25], ["Mn", "16e", 0.6238, 0.6238, 0.6238], ["S", "16e", 0.3842, 0.3842, 0.3842], ["S", "16e", 0.8665, 0.8665, 0.8665]], "relaxed_in": "r²SCAN", "before_relaxation": {"source": "a calculated one from the Alexandria database", "space_group": "F-43m", "cell": {"a": 10.154}, "sites": [["Zn", "4a", 0, 0, 0], ["Mn", "4c", 0.25, 0.25, 0.25], ["Mn", "16e", 0.6264, 0.6264, 0.6264], ["S", "16e", 0.3841, 0.3841, 0.3841], ["S", "16e", 0.8664, 0.8664, 0.8664]]}}, "notes_on_the_results": {"notes": ["In a separate calculation of its elastic constants at 0 K, a strain lowered the structure's energy, so it came out mechanically unstable. These values are for it undistorted.", "Through its 4 S, Zn shares corners with 12 Mn. Through its 4 S, Mn1 shares corners with 12 Mn (Mn–S–Mn 123°). Through its 6 S, Mn2 shares edges with 6 Mn, and corners with 3 Zn and 3 Mn (Mn–S–Mn 123°).", "The MnS in the mixture lies 45 meV per atom below its usual form, which is in space group Fm-3m (COD 9008675).", "The Mn ions lie on a symmetry axis and, by a rough count from the net moment, may have their d level partly filled, and no run started from a Jahn–Teller distortion that alternates from ion to ion. So r²SCAN could have missed a gap that needs such a distortion, or an order of the orbitals or charges."]}, "run_times": {"relaxation_and_ground_state": ["The learned potential PET-OMat, first guess at the structure, which DFT may not use (14 atoms): 12 s on 4 vCPUs (AMD EPYC).", "r²SCAN single point, 5 runs (14 atoms, spin-polarised): from 14 s (4×4×4 k-mesh) to 31 s (7×7×7 k-mesh) on 4 vCPUs (AMD EPYC), summing to 1.9 min.", "r²SCAN single point, 10 runs (spin-polarised, light settings): from 10 s to 31 s (both of those: 14 atoms, 6×6×6 k-mesh) on 16 vCPUs, summing to 2.7 min.", "r²SCAN relaxation, 2 runs (14 atoms, 6×6×6 k-mesh, spin-polarised, 5 steps): 13 to 14 s each on 16 vCPUs (AMD EPYC).", "r²SCAN single point with band energies (14 atoms, 7×7×7 k-mesh, bands at 47 k-points, spin-polarised): 19 s on 16 vCPUs (AMD EPYC).", "r²SCAN single point with band energies (14 atoms, 7×7×7 k-mesh, bands at 2 k-points, spin-polarised): 28 s on 4 vCPUs (AMD EPYC).", "Together these used 65 vCPU-minutes."]}}